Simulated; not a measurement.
{"property": "hyperfine couplings of a paramagnetic defect, as ESR and ENDOR would see them", "host": "monoclinic HfO₂", "formula": "HfO2", "defect": "Mg on a site of Hf next to a vacancy of O", "symbol": "Mg_Hf–v_O", "charge": 1, "spin_S": "1/2", "lies_on": "site 2 of O's 2 kinds (3 Hf at a mean 2.08 Å in the crystal)", "method": "Every coupling is calculated by DFT, and not measured, in the plane-wave PAW program VASP 6.6.1 (a patched build), with the tensors as in Szász, Hornos, Marsman and Gali (Phys. Rev. B 88, 075202). Each is under its method's name: the screened hybrid HSE06; DD-PBE0, an unscreened hybrid with a share of 1/ε∞ = 0.22 of exact exchange (with ε∞ from r²SCAN in our DFT code); the meta-GGA r²SCAN; or the GGA PBEsol. With less exact exchange a trapped carrier tends to spread further. The cell has 144 sites, on r²SCAN's lattice from our DFT code, with the Γ point alone, a cutoff of 405 eV and the PAW files Hf_sv, Mg_pv and O. The starting structure and the spin came from an earlier search over sites, shapes and spins, in r²SCAN and HSE06 in our DFT code. HSE06 relaxed it at that spin, aiming at forces under 0.05 eV/Å. Each method was then made self-consistent at that one structure and spin, from HSE06's orbitals. The contact term includes VASP's perturbative term for the core's polarisation at O, which VASP finds with a GGA's potential in every method. It leaves out the frozen core's polarisation at Hf and Mg. No quadrupole coupling is given for Hf, as the field gradient there depends too much on the PAW file or on spin–orbit coupling. The calculation is scalar-relativistic, with no spin–orbit coupling, and so has no g shift and no orbital term. It has no vibrations either. Nuclear spins, moments and abundances are from EasySpin's table, after Stone (IAEA INDC(NDS)-0658 and 0650).", "lab_check": "For nuclei other than transition-metal guests' own, the method passed its check against 73 measured couplings of 45 centres: HSE06's median error in a coupling's size was 7%, with 65 within 30%. DD-PBE0's was 7%, r²SCAN's 10% and PBEsol's 19%. HSE06's median error in 16 measured quadrupole couplings' sizes was 8%, and 58 of 71 centres had the point group of their source's model. Signs weren't checked, and many of the measured values were read from abstracts or from others' tables. Another 8 measured centres have no finished calculation.", "known_error": "In tests in HSE06 on a few centres, the largest coupling of the atom with the most spin changed by up to 7% in a cell twice as large (5 centres, in SiC, AlN, Si₃N₄ and HfO₂), by up to 3% with a higher cutoff and finer grids (9 centres), and by under 1% when relaxed further (10). In the first two of those tests, weaker couplings changed by up to 11% and 6%. All of those were at the Γ point. For five more centres in smaller cells of InGaZnO₄, In₂O₃ and ZnO, three of them at a mean-value point, the higher cutoff and finer grids changed none by over 4%. In narrower gaps the spin reaches further, and the errors are larger: for Se⁺ in Si, in PBEsol, 512 sites on a mesh changed the nearest Si's coupling by about 20%, and a weaker one by over a factor of two. Each PAW file was tested on a few small radicals or free ions, against all-electron X2C in PySCF in the same functional, with the coupling's operator by our own code. Each isotope below has VASP's error in a for the worst test with s-like spin, and for the worst with pure p or d spin, whose a comes from polarisation alone, where there was such a test. Those errors are percentages of the all-electron HSE06 value, and a positive one lies on the side away from zero. With p or d spin, much of r²SCAN's and PBEsol's difference from HSE06 in a is this error in the core's treatment, so b and the atoms' spins compare the functionals more fairly. The field gradients weren't tested in that way. Quadrupole couplings of B, Zn, Ga, Ge and In may be somewhat off. Searching 61 defects again, with three times the random moves, found a lower state at 7 of their 183 stable charges (4%).", "definitions": "Couplings are for H = S·A·I, with the state's whole spin S, and include the sign of the isotope's magnetic moment. The isotropic part a is the contact term. The axial part b is half of the dipolar principal value of largest size, so an axial tensor has a + 2b along its axis and a − b across it. At g = 2, 28.0 MHz splits a line by 1 mT. Vzz is the electric field gradient's principal value of largest size, and η is |Vxx − Vyy|/|Vzz|. In the methods other than HSE06, b and Vzz are from the principal values whose axes lie nearest to HSE06's. An atom's spin is the net spin, in electrons, of all the space that is nearer to it than to any other atom, so a vacancy's is shared among its neighbours. The parts by angular momentum are those within its PAW sphere, which misses much of a diffuse orbital and can take in some of a neighbour's. Places are in Å from the defect's middle. They and the axes are in the Cartesian frame of the primitive cell below. A small v is a vacancy.", "notes": ["In the search this charge was never the lowest, at any Fermi level in the gap, so it would be seen only out of equilibrium, as after light or irradiation."], "structure_in_HSE06": {"in_words": "One Mg lies on a 7-fold site of Hf, with 6 O at 2.07 to 2.18 Å. A 3-fold site of O is empty, 2.30 Å from the Mg.", "atoms_as_element_x_y_z_spin": ["Mg -1.01 0.54 -0.14 0.00", "O -2.37 1.69 0.89 0.00", "O -1.41 -0.93 -1.55 0.00", "O 2.93 -0.95 0.92 0.00", "O 0.09 1.20 1.53 0.08", "O -1.84 -1.04 1.08 0.00", "O -1.87 1.65 -1.80 0.00", "O 0.61 1.77 -0.92 0.83", "Hf 2.29 -2.21 -0.67 0.00", "Hf 1.73 0.24 2.15 0.00", "O 1.38 -1.27 -2.29 0.00", "O 0.45 -3.02 -0.75 0.00", "O 0.56 -1.34 2.70 0.00", "O 2.84 1.69 0.87 0.00"]}, "spin_on_all_atoms_by_element": {"HSE06": {"Hf": -0.02, "Mg": 0.0, "O": 1.03}, "DD-PBE0": {"Hf": -0.02, "Mg": 0.0, "O": 1.02}, "r²SCAN": {"Hf": -0.03, "Mg": 0.0, "O": 1.03}, "PBEsol": {"Hf": -0.02, "Mg": 0.0, "O": 1.03}}, "isotopes": {"²⁵Mg": {"I": "5/2", "γ/2π_MHz/T": -2.608, "Q_barn": 0.199, "natural_abundance_percent": 10.0, "tests_on_radicals": {"with s-like spin": {"all_electron_a_in_HSE06_MHz": -177, "VASP's_error_percent": {"HSE06": 0, "r²SCAN": -6, "PBEsol": 0}}, "VASP's_error_in_b_in_HSE06_percent": 1}}, "¹⁷O": {"I": "5/2", "γ/2π_MHz/T": -5.774, "Q_barn": -0.0256, "natural_abundance_percent": 0.038, "tests_on_radicals": {"with s-like spin": {"all_electron_a_in_HSE06_MHz": -275, "VASP's_error_percent": {"HSE06": 3, "r²SCAN": 15, "PBEsol": 6}}, "with pure p spin": {"all_electron_a_in_HSE06_MHz": -58.8, "VASP's_error_percent": {"HSE06": 5, "r²SCAN": 69, "PBEsol": 19}}, "VASP's_error_in_b_in_HSE06_percent": 2}}, "¹⁷⁷Hf": {"I": "7/2", "γ/2π_MHz/T": 1.728, "Q_barn": 3.37, "natural_abundance_percent": 18.6, "tests_on_radicals": {"with pure d spin": "none", "with s-like spin": {"all_electron_a_in_HSE06_MHz": 511, "VASP's_error_percent": {"HSE06": 10, "r²SCAN": 10, "PBEsol": 12}}, "VASP's_error_in_b_in_HSE06_percent": -7}}}, "about_the_shells": "No symmetry was imposed on the runs. The approximate point group has those of the crystal's operations that keep the nearby atoms within 0.07 Å (0.2 Å in a flexible network, if its bonds match), and the main spins and their couplings within 15%, in HSE06 or on a mesh if one was run. Spins and tensors are averaged over it, since the supercell and its k-point often have less symmetry than the defect. Where they split like nuclei by more than that, the group found is too low. A shell is the nuclei of one element that lie about as far from the defect's middle and whose principal values match within about 5% of the largest, by symmetry or by chance. Its values are their mean, and its place, neighbours and axis are those of one of them. Only the defect's own atoms, those with the most spin and the most strongly coupled are given, and none that lies nearly as close to the defect's image in the next cell. The values are for one frozen structure, whose spin can be gathered on fewer atoms than ESR finds. A real centre that hops or tunnels between like distortions shows their average, and one on another of the host's sites may differ.", "approximate_point_group": "C1", "shells": [{"nucleus": "²⁵Mg", "count": 1, "role": "the defect's own", "place_Å": "-1.01 0.53 -0.14", "from_the_nearest_atom_with_the_most_spin_Å": 2.18, "neighbours": "6 O at 2.07 to 2.18 Å", "spin_on_each_atom": {"HSE06": -0.003, "DD-PBE0": -0.003, "r²SCAN": -0.004, "PBEsol": -0.003}, "spin_in_its_sphere_in_HSE06": {"s": -0.001, "p": -0.001}, "isotropic_a_MHz": {"HSE06": 2.46, "DD-PBE0": 2.45, "r²SCAN": 2.4, "PBEsol": 2.22}, "axial_b_MHz": {"HSE06": -0.33, "DD-PBE0": -0.33, "r²SCAN": -0.27, "PBEsol": -0.24}, "principal_values_in_HSE06_MHz": [2.83, 2.77, 1.8], "axis_of_b_in_HSE06": "0.65 0.68 -0.35", "quadrupole_coupling_eQVzz/h_MHz": {"HSE06": -8.59, "DD-PBE0": -8.48, "r²SCAN": -8.15, "PBEsol": -7.26}, "η_in_HSE06": 0.74}, {"nucleus": "¹⁷O", "count": 1, "role": "the one with the most spin in HSE06", "place_Å": "0.61 1.77 -0.92", "neighbours": "1 Mg at 2.18 Å and 2 Hf at 2.18 to 2.28 Å", "spin_on_each_atom": {"HSE06": 0.828, "DD-PBE0": 0.813, "r²SCAN": 0.747, "PBEsol": 0.608}, "spin_in_its_sphere_in_HSE06": {"s": 0.012, "p": 0.666}, "isotropic_a_MHz": {"HSE06": -44.9, "DD-PBE0": -42.6, "r²SCAN": -88.8, "PBEsol": -23.2}, "core's_part_of_a_in_HSE06_MHz": 105, "axial_b_MHz": {"HSE06": -123, "DD-PBE0": -122, "r²SCAN": -113, "PBEsol": -89.9}, "principal_values_in_HSE06_MHz": [-292, 79.1, 77.7], "axis_of_b_in_HSE06": "-0.43 0.36 0.83", "quadrupole_coupling_eQVzz/h_MHz": {"HSE06": -14.2, "DD-PBE0": -13.9, "r²SCAN": -12.6, "PBEsol": -9.6}, "η_in_HSE06": 0.1}, {"nucleus": "¹⁷O", "count": 1, "place_Å": "0.09 1.20 1.53", "from_the_nearest_atom_with_the_most_spin_Å": 2.57, "neighbours": "2 Hf at 2.00 to 2.10 Å and 1 Mg at 2.11 Å", "spin_on_each_atom": {"HSE06": 0.076, "DD-PBE0": 0.081, "r²SCAN": 0.105, "PBEsol": 0.135}, "spin_in_its_sphere_in_HSE06": {"s": 0.003, "p": 0.067}, "isotropic_a_MHz": {"HSE06": -18.0, "DD-PBE0": -17.5, "r²SCAN": -24.1, "PBEsol": -14.9}, "core's_part_of_a_in_HSE06_MHz": 10.9, "axial_b_MHz": {"HSE06": -13.2, "DD-PBE0": -14.0, "r²SCAN": -17.6, "PBEsol": -20.9}, "principal_values_in_HSE06_MHz": [-44.4, -5.02, -4.65], "axis_of_b_in_HSE06": "-0.21 -0.45 0.87", "quadrupole_coupling_eQVzz/h_MHz": {"HSE06": 1.79, "DD-PBE0": 1.83, "r²SCAN": 2.0, "PBEsol": 2.1}, "η_in_HSE06": 0.41}, {"nucleus": "¹⁷O", "count": 1, "place_Å": "0.91 1.23 -3.43", "from_the_nearest_atom_with_the_most_spin_Å": 2.58, "neighbours": "3 Hf at 2.04 to 2.17 Å", "spin_on_each_atom": {"HSE06": 0.072, "DD-PBE0": 0.075, "r²SCAN": 0.089, "PBEsol": 0.108}, "spin_in_its_sphere_in_HSE06": {"s": 0.003, "p": 0.065}, "isotropic_a_MHz": {"HSE06": -16.8, "DD-PBE0": -16.2, "r²SCAN": -20.6, "PBEsol": -11.4}, "core's_part_of_a_in_HSE06_MHz": 10.5, "axial_b_MHz": {"HSE06": -12.6, "DD-PBE0": -13.1, "r²SCAN": -15.2, "PBEsol": -17.0}, "principal_values_in_HSE06_MHz": [-42.0, -4.43, -4.0], "axis_of_b_in_HSE06": "-0.11 -0.07 0.99", "quadrupole_coupling_eQVzz/h_MHz": {"HSE06": 1.52, "DD-PBE0": 1.51, "r²SCAN": 1.45, "PBEsol": 1.45}, "η_in_HSE06": 0.93}, {"nucleus": "¹⁷⁷Hf", "count": 1, "place_Å": "2.25 3.16 -0.56", "from_the_nearest_atom_with_the_most_spin_Å": 2.18, "neighbours": "7 O at 2.02 to 2.24 Å", "spin_on_each_atom": {"HSE06": -0.01, "DD-PBE0": -0.01, "r²SCAN": -0.011, "PBEsol": -0.009}, "spin_in_its_sphere_in_HSE06": {"p": -0.001, "d": -0.01}, "isotropic_a_MHz": {"HSE06": -16.3, "DD-PBE0": -15.9, "r²SCAN": -16.4, "PBEsol": -13.2}, "axial_b_MHz": {"HSE06": -0.63, "DD-PBE0": -0.6, "r²SCAN": -0.54, "PBEsol": -0.33}, "principal_values_in_HSE06_MHz": [-17.6, -15.9, -15.4], "axis_of_b_in_HSE06": "0.65 0.72 0.24"}, {"nucleus": "¹⁷⁷Hf", "count": 1, "place_Å": "-0.33 2.71 -2.76", "from_the_nearest_atom_with_the_most_spin_Å": 2.28, "neighbours": "7 O at 2.04 to 2.28 Å", "spin_on_each_atom": {"HSE06": -0.01, "DD-PBE0": -0.01, "r²SCAN": -0.01, "PBEsol": -0.008}, "spin_in_its_sphere_in_HSE06": {"d": -0.01}, "isotropic_a_MHz": {"HSE06": -15.7, "DD-PBE0": -15.5, "r²SCAN": -15.8, "PBEsol": -13.9}, "axial_b_MHz": {"HSE06": -0.23, "DD-PBE0": -0.24, "r²SCAN": -0.29, "PBEsol": -0.31}, "principal_values_in_HSE06_MHz": [-16.1, -15.6, -15.3]}, {"nucleus": "¹⁷⁷Hf", "count": 1, "place_Å": "0.15 0.53 -5.34", "from_the_nearest_atom_with_the_most_spin_Å": 4.62, "neighbours": "7 O at 2.04 to 2.26 Å", "spin_on_each_atom": {"HSE06": 0.002, "DD-PBE0": 0.002, "r²SCAN": 0.002, "PBEsol": 0.002}, "spin_in_its_sphere_in_HSE06": {"d": 0.001}, "isotropic_a_MHz": {"HSE06": 2.83, "DD-PBE0": 2.93, "r²SCAN": 3.03, "PBEsol": 1.95}, "axial_b_MHz": {"HSE06": 0.96, "DD-PBE0": 1.01, "r²SCAN": 1.11, "PBEsol": 1.21}, "principal_values_in_HSE06_MHz": [4.76, 1.88, 1.85], "axis_of_b_in_HSE06": "0.42 0.39 0.82"}, {"nucleus": "¹⁷⁷Hf", "count": 1, "place_Å": "-1.14 2.65 2.43", "from_the_nearest_atom_with_the_most_spin_Å": 3.88, "neighbours": "7 O at 2.08 to 2.29 Å", "spin_on_each_atom": {"HSE06": -0.002, "DD-PBE0": -0.002, "r²SCAN": -0.002, "PBEsol": -0.001}, "spin_in_its_sphere_in_HSE06": {"d": -0.001}, "isotropic_a_MHz": {"HSE06": -2.16, "DD-PBE0": -2.23, "r²SCAN": -3.11, "PBEsol": -3.7}, "axial_b_MHz": {"HSE06": -0.06, "DD-PBE0": -0.06, "r²SCAN": -0.09, "PBEsol": -0.12}, "principal_values_in_HSE06_MHz": [-2.27, -2.15, -2.06]}], "agreement_between_methods": {"about": "Each is against HSE06. The overlap is 1 − Σ|s − s′|/Σ(|s| + |s′|) over all atoms, and is 1 where their spins are the same. The counts and the mean are over the shells above that have a principal value of 5 MHz or more in HSE06, and the mean is of the changes' sizes, in the principal value whose axis lies nearest to that of HSE06's largest. DD-PBE0 has nearly HSE06's share of exact exchange in this host, so their agreement is little test.", "DD-PBE0": {"overlap_of_the_atoms'_spins": 0.99, "shells_with_the_same_sign_of_a": "5 of 5", "same_strongest_shell": true, "mean_change_in_the_largest_principal_value_percent": 2}, "r²SCAN": {"overlap_of_the_atoms'_spins": 0.92, "shells_with_the_same_sign_of_a": "5 of 5", "same_strongest_shell": true, "mean_change_in_the_largest_principal_value_percent": 13}, "PBEsol": {"overlap_of_the_atoms'_spins": 0.79, "shells_with_the_same_sign_of_a": "5 of 5", "same_strongest_shell": true, "mean_change_in_the_largest_principal_value_percent": 20}}, "host_crystal": {"space_group": "P2_1/c", "primitive_cell_Å": ["5.1136 0.0000 -0.0068", "0.0000 5.1816 0.0000", "-0.8647 0.0000 5.2237"], "supercell_matrix": [[-1, 2, -1], [1, 2, 1], [2, -1, -1]], "nearest_image_Å": 12.4}, "run_times": ["a rough start in PBEsol or PBEsol+U, an HSE06 relaxation, and the couplings in HSE06 and then in the three other methods, in VASP (143 atoms): 5,636 s on 16 vCPUs (AMD EPYC)."]}